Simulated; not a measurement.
{"defect": "interstitial H", "place": "4.5 Å into the amorphous Si₂N₂O from interface 2, Si(001) under Si₂N₂O", "stack": "Si₂N₂O on Si(001)", "series": ["interstitial H in a stack of Si₂N₂O on Si(001), by its depth at interface 1, Si(001) under Si₂N₂O"], "model": "The clean cell has 244 atoms and is 11.5 × 11.5 Å in the plane. It repeats 18 Å of Si and 10 Å of amorphous Si₂N₂O, with no vacuum. In the plane the Si has r²SCAN's lattice constant (a = 5.444 Å). The film is one small, fully bonded network of about 2.9 g/cm³, which stands in for the glass. The channel's atoms with one, two and three bonds to O or N number 2, 6 and 1 at interface 1, and 2, 6 and 1 at interface 2. The cell is one of 48 networks that were annealed by switching bonds under a model of springs, with eight H atoms on chosen sorts of site. The learned potential PET-MAD relaxed the lowest, and r²SCAN chose among eight for a low energy, a clean gap, a small field in the channel and a usual density. The first choice broke bonds as it aged, and this is a later one. The cell was aged until 47 anneals and pushes with PET-MAD proposed nothing that r²SCAN put 0.01 eV lower. r²SCAN then relaxed its atoms and its period. A real interface has many local structures, and this is only one.", "method": "Plane-wave PAW DFT in our DFT code, with waves that fade out about a cutoff of 510 eV and end at 561, the one k-point (¼, ¼, ¼) and 0.01 eV of Gaussian smearing. The meta-GGA r²SCAN and the screened hybrid HSE06 each relaxed all the atoms, at a fixed lattice. The learned potential PET-MAD, which knows no charge, relaxed 116 starts near this site and proposed 29 forms. Rough neutral single points, and then the relaxed states' orbitals, suggested which charges could be stable with the Fermi level between about -1.5 and 2.8 eV on HSE06's scale below. No charge past ±4 was tried, nor past ±2 in a cell that differs from the clean one only by an O atom or an added H. r²SCAN relaxed the likeliest forms, and some that were built by rule, with the charge +1, 0 or −1. In each charge that it held, it also relaxed any new form among the lowest two that another learned potential found from those forms and 32 or more distortions. That search had two rounds, whose starts and forms are counted together, repeats included. The second had more and other distortions, and handed up to twice as many forms to r²SCAN. HSE06 relaxed the lowest of them and further starts, with the charge +1, 0 or −1. Each charge's lowest state was then solved again, in every functional, with a free spin and a search for lower electronic states. A charge counts only if it stays at the defect. Its periodic images are removed by this study's own solution of Komsa and Pasquarello's model, with a Gaussian charge and a fitted dipole between layers of calculated permittivity, lined up at the far atoms. As a check, HSE06 relaxed each state again in a cell of twice the area, without that search. A layer's band edges are calculated apart, in the same functional on a k-mesh, and lined up by the potential at its inner atoms. They are the bulk material's, and lack a thin layer's confinement, though a monolayer's are those of the lone sheet. A crystal's have r²SCAN's shift from spin–orbit coupling, which nothing else has, and a glass's lie in the tails of its bands. No energy has vibrations or temperature.", "known_errors": "Against 10 measured levels of dangling bonds at Si and SiC under SiO₂, HSE06 was 0.58 eV off on average (28% of the gap). That failed our check, as it did no better between like cases than predicting no change. On Si its +1/0 levels were on average 0.31 eV too low (28%), and its 0/−1 levels 0.13 eV too high (12%). On SiC those of a C adatom over a second-layer C, which may not be the measured centre, were 2.01 eV too high (62%). Against 46 measured levels of main-group defects in bulk crystals, placed in the middle of such stacks' channels, HSE06 gave a value for 43, and was 0.13 eV off on average (7% of the gap). That missed our marks, but beat predicting no change between like cases. Against 24 measured levels of transition metals placed likewise, HSE06 was 0.18 eV off on average (13% of the gap). That passed our check. Against 9 measured levels in insulators, which are less surely assigned, HSE06 gave a value for 7, and was 0.54 eV off on average (8% of the insulator's calculated gap), mostly too low. That missed our marks, but beat predicting no change between like cases. Against 36 measured valence offsets at insulators, HSE06 was 0.73 eV off on average (36% of their size), mostly too low. That missed our marks, but beat predicting no change between like cases. HSE06's isotropic hyperfine couplings were a median of 22% from 9 measured ones. That missed our marks, but beat predicting no change between like cases. A 4×4 k-mesh moved r²SCAN's formation energies of seven defects by up to 0.03 eV (about 1%) in a stack on Si that is 12 Å wide, and a Si vacancy's by 0.18 eV (about 5%) in one of 11 Å. The search for forms had one round unless the method says two, and it can miss a lower one, above all in a glass. After one round, a harder search put some charge over 0.1 eV lower in r²SCAN in 18 of 70 random defects, by 0.55 eV on average (19% of those formation energies) and up to 1.3. After two, a third round did so in 8 of 50 others, by 0.47 eV on average (23% of those formation energies) and up to 1.0. A state with fewer than two unpaired electrons had our DFT code's light search for lower electronic states, and its standard one lowered none of 180 such states. In 139 defects, VASP's r²SCAN levels on the same structures differed by 0.02 eV on average (0.8% of the first layer's HSE06 gap).", "notes": ["In HSE06's charge −1 the defect's rebonding has left Si209 short of a bond, about 4 Å away and 3.1 Å into the amorphous Si₂N₂O from interface 2, Si(001) under Si₂N₂O. A carrier on such an atom counts as staying at the defect, but the place given and the model of the images don't follow it there. ", "In HSE06's charge −1 the H is no atom or hydride, but still a proton on an anion, and each electron beyond charge +1 lies on the stack's own atoms beside it.", "The defect may have further levels in its own layer's wider gap, since a charge whose orbital lies in the bands of Si can't be kept on it here.", "In charge +1 it lies 3.1 Å into the amorphous Si₂N₂O from interface 1, Si(001) under Si₂N₂O.", "In charge −1 it lies 3.9 Å into the amorphous Si₂N₂O from interface 1, Si(001) under Si₂N₂O.", "At a level outside the gap of Si, one of the two charges would in time give its carrier to those bands. It stays at the defect here, since this thin cell's gap is wider or its own atoms hold it."], "conventions": "Edges, levels and orbitals count from each functional's own valence edge of Si, where that layer comes nearest to the defect. A formation energy has the Fermi level there, and exchanges atoms with H₂ molecules. Atoms keep their numbers in the clean stack. The near atoms' places count from the defect's centre, with z across the layers. Each is at its periodic image nearest that, so a bond may cross the cell's edge. An IAO charge is an atom's charge in our DFT code's intrinsic atomic orbitals. A distortion includes any shift of whole layers against each other, which so small a cell can exaggerate.", "band_edges_eV": {"HSE06": {"Si": {"valence": 0.0, "conduction": 1.13}, "amorphous Si₂N₂O": {"valence": -1.63, "conduction": 3.38}}, "HISS": {"Si": {"valence": 0.0, "conduction": 1.41}, "amorphous Si₂N₂O": {"valence": -1.92, "conduction": 3.96}}, "TASK": {"Si": {"valence": 0.0, "conduction": 1.0}, "amorphous Si₂N₂O": {"valence": -1.51, "conduction": 3.79}}, "r²SCAN": {"Si": {"valence": 0.0, "conduction": 0.76}, "amorphous Si₂N₂O": {"valence": -1.27, "conduction": 2.8}}, "G₀W₀ from HSE06, in the bulk crystal, on HSE06's scale, with no like correction to the defect's levels": {"known_error": "G₀W₀'s edges aren't shown to be better than the hybrids'. It has no vertex terms or vibrations, its gap of Si is 1.41 eV, or 26% over the 1.12 measured at room temperature, and a start from r²SCAN made seven crystals' gaps 6 to 15% narrower.", "Si": {"valence": -0.55, "conduction": 0.86}}}, "lowest held charges as the Fermi level rises through the gap of Si": {"HSE06": ["+1"], "HISS": ["+1"], "TASK": ["+1"], "r²SCAN": ["+1"]}, "charge_transition_levels": [{"charges": "+1/0", "eV": {"HSE06": 4.03, "HISS": 4.29, "TASK": 3.93, "r²SCAN": 3.58}, "against Si": {"over the conduction edge": ["HSE06", "HISS", "TASK", "r²SCAN"]}, "in_HSE06": {"both_charges_can_be_the_lowest": false, "mass_weighted_distortion_angstrom_root_u": 7.6, "note": "The two charges differ in their bonds, so the distortion and any relaxation energy include that rebonding, which may have a barrier.", "from the edges of Si, eV": {"over_valence": 4.03, "under_conduction": -2.9}, "from the edges of amorphous Si₂N₂O, eV": {"over_valence": 5.66, "under_conduction": -0.65}, "eV in a cell of twice the area": 3.99}}, {"charges": "+1/−1", "eV": {"HSE06": 1.69, "HISS": 1.92, "TASK": 1.48, "r²SCAN": 1.36}, "against Si": {"over the conduction edge": ["HSE06", "HISS", "TASK", "r²SCAN"]}, "in_HSE06": {"both_charges_can_be_the_lowest": true, "mass_weighted_distortion_angstrom_root_u": 11.0, "note": "The two charges differ in their bonds, so the distortion and any relaxation energy include that rebonding, which may have a barrier.", "from the edges of Si, eV": {"over_valence": 1.69, "under_conduction": -0.57}, "from the edges of amorphous Si₂N₂O, eV": {"over_valence": 3.32, "under_conduction": 1.69}, "eV in a cell of twice the area": 1.66}}, {"charges": "0/−1", "eV": {"HSE06": -0.65, "HISS": -0.46, "TASK": -0.97, "r²SCAN": -0.86}, "against Si": {"under the valence edge": ["HSE06", "HISS", "TASK", "r²SCAN"]}, "in_HSE06": {"both_charges_can_be_the_lowest": false, "mass_weighted_distortion_angstrom_root_u": 8.4, "note": "The two charges differ in their bonds, so the distortion and any relaxation energy include that rebonding, which may have a barrier.", "from the edges of Si, eV": {"over_valence": -0.65, "under_conduction": 1.77}, "from the edges of amorphous Si₂N₂O, eV": {"over_valence": 0.98, "under_conduction": 4.03}, "eV in a cell of twice the area": -0.67}}], "U = E(q+1) + E(q−1) − 2E(q), in eV, by q": {"0": {"HSE06": -4.68, "HISS": -4.74, "TASK": -4.9, "r²SCAN": -4.44}}, "charge_states": [{"charge": "+1", "formation_energy_eV": {"HSE06": -1.4, "HISS": -1.57, "r²SCAN": -1.04}, "in_HSE06": {"net_spin_moment_mu_B": 0, "atoms": [{"atom": "H245", "bonds_angstrom": {"N155": 1.011}, "iao_charge": 0.32}, {"atom": "N155", "bonds_angstrom": {"H245": 1.011, "Si216": 1.686, "Si191": 1.69}, "bond_angles_degrees": [108.2, 110.1, 117.9], "iao_charge": -1.05, "iao_charge_in_the_clean_stack": -1.14}, {"atom": "Si211", "bonds_angstrom": {"N140": 1.665, "N161": 1.727, "N129": 1.751, "N126": 1.771}, "bond_angles_degrees": [86.9, 106.4, 109.2, 112.0, 119.1, 120.2], "iao_charge": 1.47, "iao_charge_in_the_clean_stack": 1.51}], "new_bonds_angstrom": {"N126–Si211": 1.77, "N152–Si209": 1.92, "N155–H245": 1.01}, "broken_bonds_angstrom": {"N155–Si211": 2.92}, "largest_move_of_a_host_atom_angstrom": {"within 5 Å": 1.07, "beyond": 0.13}, "included_correction_for_periodic_images_eV": 0.09, "near_atoms_angstrom": {"N153": [1.55, 0.18, -1.11], "N129": [-0.58, -2.15, -0.13], "N160": [-0.6, 1.77, 1.23], "Si202": [-1.72, -1.35, 0.75], "Si192": [0.08, 0.56, 2.24], "Si212": [2.32, -0.37, 0.36], "N152": [-0.6, -1.03, 2.16], "N149": [-2.47, 0.08, 0.35], "N162": [1.77, 0.44, 1.77], "Si201": [-1.92, 1.67, 0.12], "O223": [-1.5, 1.76, -1.44], "H245": [-0.94, -1.0, -2.36], "Si209": [0.41, -2.43, 1.32], "Si191": [1.4, -0.98, -2.34], "Si195": [1.61, 1.74, -1.82], "N143": [2.04, -2.02, 0.92], "N155": [-0.16, -0.99, -3.0], "Si211": [0.29, -3.24, -1.19], "N140": [1.71, -2.52, -1.67], "Si216": [-0.29, 0.32, -4.05], "N126": [0.68, -4.19, 0.26], "N161": [-0.52, -4.01, -2.5]}}, "change of HSE06's formation energy in a cell of twice the area, eV": 0.04, "higher_forms_without_the_electronic_search": {"r²SCAN": [{"eV_higher": 1.45, "net_spin_moment_mu_B": 0, "new_bonds_angstrom": {"N153–H245": 1.03}}, {"eV_higher": 2.1, "net_spin_moment_mu_B": 0, "new_bonds_angstrom": {"O223–H245": 0.99}}]}}, {"charge": "0", "formation_energy_eV": {"HSE06": 2.63, "HISS": 2.72, "r²SCAN": 2.54}, "in_HSE06": {"net_spin_moment_mu_B": 1, "atoms": [{"atom": "H245", "bonds_angstrom": {}, "iao_charge": -0.03}], "largest_move_of_a_host_atom_angstrom": {"within 5 Å": 0.1, "beyond": 0.03}, "hirshfeld_spins": {"H245": 0.42, "N153": 0.1, "N129": 0.08, "N160": 0.07}, "hyperfine_couplings_MHz": [{"atom": "H245", "isotope": "H-1", "isotropic": 1171.7, "principal_values": [1166.5, 1171.0, 1177.5]}, {"atom": "N153", "isotope": "N-14", "isotropic": 36.4, "principal_values": [30.9, 31.0, 47.4]}, {"atom": "N129", "isotope": "N-14", "isotropic": 8.4, "principal_values": [3.8, 3.8, 17.7]}, {"atom": "N160", "isotope": "N-14", "isotropic": 6.2, "principal_values": [1.9, 2.0, 14.6]}], "localised_orbitals": [{"eV": 1.67, "spin": "down", "filling": 0.0, "share_on_the_near_atoms": 0.82, "largest_shares": {"H245": 0.46, "N153": 0.08}}], "included_correction_for_periodic_images_eV": 0.0, "near_atoms_angstrom": {"H245": [0.0, 0.0, 0.0], "N153": [1.64, 0.21, -1.11], "Si202": [-1.67, -1.24, 0.81], "N129": [-0.69, -2.18, -0.17], "Si192": [0.06, 0.61, 2.24], "N160": [-0.6, 1.9, 1.29], "Si212": [2.32, -0.4, 0.39], "N149": [-2.48, 0.15, 0.36], "N152": [-0.76, -0.85, 2.27], "N162": [1.76, 0.44, 1.79], "Si201": [-1.91, 1.72, 0.16], "O223": [-1.49, 1.83, -1.4], "Si209": [0.42, -2.7, 1.08], "Si191": [1.55, -0.92, -2.37], "N143": [2.02, -2.05, 0.84], "N155": [-0.11, -1.07, -2.81], "Si195": [1.64, 1.77, -1.81]}}, "change of HSE06's formation energy in a cell of twice the area, eV": 0.0}, {"charge": "−1", "formation_energy_eV": {"HSE06": 1.98, "HISS": 2.26, "r²SCAN": 1.68}, "in_HSE06": {"net_spin_moment_mu_B": 0, "atoms": [{"atom": "H245", "bonds_angstrom": {"N129": 1.014}, "iao_charge": 0.33}, {"atom": "N129", "bonds_angstrom": {"H245": 1.014, "Si211": 1.68, "Si202": 1.7}, "bond_angles_degrees": [102.4, 108.6, 147.8], "iao_charge": -1.02, "iao_charge_in_the_clean_stack": -1.08}, {"atom": "Si209", "bonds_angstrom": {"N139": 1.698, "N143": 1.774, "N126": 1.783, "Si202": 2.218}, "bond_angles_degrees": [90.3, 106.2, 109.2, 111.4, 113.8, 122.5], "iao_charge": 1.07, "iao_charge_in_the_clean_stack": 1.46}, {"atom": "N152", "bonds_angstrom": {"Si192": 1.623, "Si194": 1.668}, "bond_angles_degrees": [132.6], "iao_charge": -1.16, "iao_charge_in_the_clean_stack": -1.11}, {"atom": "Si202", "bonds_angstrom": {"N129": 1.7, "N149": 1.734, "N163": 1.777, "Si209": 2.218}, "bond_angles_degrees": [89.1, 91.7, 100.3, 113.2, 121.0, 144.3], "iao_charge": 1.15, "iao_charge_in_the_clean_stack": 1.51}], "new_bonds_angstrom": {"N129–H245": 1.01}, "broken_bonds_angstrom": {"N129–Si209": 2.83, "N152–Si202": 2.5}, "largest_move_of_a_host_atom_angstrom": {"within 5 Å": 1.0, "beyond": 0.35}, "included_correction_for_periodic_images_eV": 0.07, "near_atoms_angstrom": {"N153": [1.61, 0.22, -1.08], "Si202": [-1.54, -1.49, 0.69], "N160": [-0.53, 1.89, 1.29], "N149": [-2.3, 0.06, 0.52], "Si212": [2.3, -0.34, 0.46], "N129": [-1.21, -1.84, -0.94], "Si201": [-1.85, 1.64, 0.2], "Si192": [0.02, 0.71, 2.48], "N162": [1.73, 0.45, 1.89], "O223": [-1.48, 1.7, -1.39], "H245": [-1.86, -1.32, -1.52], "Si209": [0.31, -2.52, 1.35], "N143": [1.93, -1.98, 0.87], "Si191": [1.58, -0.9, -2.35], "Si195": [1.62, 1.77, -1.81], "N152": [-0.93, -0.52, 2.92], "Si211": [-0.15, -2.47, -2.07], "N155": [0.04, -1.09, -3.08], "N163": [-3.0, -2.1, 1.49], "N126": [0.52, -4.01, 0.4], "N139": [0.21, -3.0, 2.97], "Si194": [-0.69, -1.84, 3.91]}}, "change of HSE06's formation energy in a cell of twice the area, eV": -0.03, "higher_forms_without_the_electronic_search": {"r²SCAN": [{"eV_higher": 0.5, "net_spin_moment_mu_B": 0, "new_bonds_angstrom": {"Si192–H245": 1.72, "Si202–H245": 1.68}}, {"eV_higher": 0.6, "net_spin_moment_mu_B": 0, "new_bonds_angstrom": {"Si211–H245": 1.44}, "broken_bonds_angstrom": {"N129–Si211": 2.71}}, {"eV_higher": 0.83, "net_spin_moment_mu_B": 0, "new_bonds_angstrom": {"N152–Si209": 2.17, "Si201–H245": 1.51}}, {"eV_higher": 0.92, "net_spin_moment_mu_B": 0, "new_bonds_angstrom": {"N152–Si209": 2.21, "Si175–H245": 1.52}}, {"eV_higher": 1.06, "net_spin_moment_mu_B": 0, "new_bonds_angstrom": {"Si211–H245": 1.46}}, {"eV_higher": 1.1, "net_spin_moment_mu_B": 0, "new_bonds_angstrom": {"N158–Si191": 1.97, "Si195–H245": 1.48}, "broken_bonds_angstrom": {"N158–Si195": 3.15}}]}}], "agreement_of_the_functionals": {"formation_energies_of_one_sign": "3 of 3"}, "run_times": ["r²SCAN relaxation in our DFT code, 33 runs (244 to 245 atoms): 43 to 443 s each on 16 vCPUs (AMD EPYC, Intel Xeon, Intel Xeon Platinum 8259CL).", "search of the defect's forms with the learned potential PET-MAD, 2 runs (245 atoms): 545 to 661 s each on 16 vCPUs (AMD EPYC, Intel Xeon).", "r²SCAN single point with a search for lower states in our DFT code, 5 runs (244 to 245 atoms): 87 to 287 s each on 16 vCPUs (AMD EPYC, Intel Xeon).", "r²SCAN rough single points on the proposed forms in our DFT code, 8 runs (245 atoms): 44 to 117 s each on 16 vCPUs (AMD EPYC, Intel Xeon, Intel Xeon 6975P-C).", "relaxations with a learned potential, and not DFT, 6 runs (245 atoms): 9 to 16 s each on one shared H100.", "HSE06 relaxation in our DFT code, 4 runs (244 to 245 atoms): 251 to 717 s each on 16 vCPUs (AMD EPYC, Intel Xeon).", "HSE06 single point with a search for lower states in our DFT code, 4 runs (244 to 245 atoms): 364 to 822 s each on 32 vCPUs (AMD EPYC, AMD EPYC 9755).", "HISS single point with a search for lower states in our DFT code, 4 runs (244 to 245 atoms): 365 to 556 s each on 32 vCPUs (AMD EPYC).", "TASK single point with a search for lower states in our DFT code, 4 runs (244 to 245 atoms): 86 to 527 s each on 16 vCPUs (AMD EPYC, Intel Xeon).", "HSE06 relaxation in our DFT code (488 atoms): 35 s on one H200.", "HSE06 relaxation in our DFT code, 2 runs (489 atoms): 592 to 806 s each on 32 vCPUs (AMD EPYC, Intel Xeon).", "HSE06 relaxation in our DFT code (489 atoms): 55 s on one H100."]}